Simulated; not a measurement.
{"formula": "Ti6AgSb2", "space_group": "P-62m", "property": "Mössbauer parameters", "of": {"nucleus": "121Sb"}, "method": {"name": "r²SCAN", "program": "dft", "known_error": "In our tests its isomer shifts missed 16 measured ones by 0.5 mm/s on average, and its quadrupole couplings missed 83 measured ones of various elements, three of them Sb's, by 10% in the median."}, "notes": ["The parameters are for atoms at rest. Velocities are for the γ ray of 37.13 keV. The coupling is eQVzz, for the ground level's tabulated quadrupole moment Q of −543 mb (Stone, IAEA, INDC(NDS)-0833, 2021).", "The hyperfine field rests on the calculated magnetic order, leaves out its orbital and dipolar parts, and isn't given as a value. At Sb in Pd₂MnSb it was 15% too large (Phys. Rev. C 13, OSTI 7362589).", "The isomer shift is against InSb, from the density at the nucleus by a straight line that is fitted to the measured shifts of 16 sites. In our tests that line put InSb itself at +0.47 mm/s, and not at zero. How well it ranks similar crystals hasn't been tested.", "Spin–orbit coupling is left out, which can move the gradients at and beside Sb. In our tests it moved some heavy elements' by next to nothing, and Bi's in Bi₂Se₃ by over half.", "The gradients are those of the magnetic state, whose order, uneven filling of the orbitals or slight distortion can give a site a gradient or an asymmetry that the structure's symmetry forbids."], "caution": "The crystal's structure or ground state is in some doubt; see the notes after the results.", "structure": {"cell": {"a": 7.331, "c": 3.552}, "sites": [["Ti", "3f", 0.4041, 0, 0], ["Ti", "3g", 0.7434, 0, 0.5], ["Ag", "1a", 0, 0, 0], ["Sb", "2d", "1/3", "2/3", 0.5]], "relaxed_in": "r²SCAN", "starting_structure": "a guess, made by putting other elements into a known structure and scaling its cell"}, "values": {"sites": {"Sb": {"isomer_shift_mm_per_s": 2.14, "quadrupole_coupling_mm_per_s": -3.19, "Vzz_1e21_V_per_m2": 7.27, "asymmetry": 0, "Vzz_axis": "along c", "contact_hyperfine_field_T": null}}}, "ground_state": {"method": "r²SCAN", "program": "dft", "energy_above_hull_meV_per_atom": 118, "magnetic_order": "antiferromagnetic", "kind_of_order_is_decided_in_this_method": false}, "notes_on_the_results": {"notes": ["At Sb the calculation gives a contact hyperfine field of size 2.6 T.", "By Löwdin's projections, Sb's valence shell holds 1.53 s and 3.90 p electrons, of which the p orbital along the axis of Vzz holds 1.24 electrons, and the two across it 1.33 each on average. These counts move charge from anions to cations, so they compare only between sites with like neighbours, and to about 0.03 electron. In our tests an imbalance of under 0.2 electron followed the gradient poorly. In a few test crystals an s electron was worth about −19 mm/s of shift, and a p electron +1.", "The remaining notes are on the crystal's structure and ground state.", "The magnetic order is undecided, since the lowest states are too close to rank with confidence. DFT often gives a metal weak moments that the real one lacks, so this one's may not be real."]}, "run_times": {"this_property": ["r²SCAN single point with electric field gradients, 2 runs (18 atoms, spin-polarised): 2.0 min (7×7×7 k-mesh) and 2.4 min (9×9×9 k-mesh) on 16 vCPUs (Intel Xeon).", "r²SCAN single point (18 atoms, 7×7×7 k-mesh, spin-polarised): 85 s on 16 vCPUs (Intel Xeon).", "Together these used 94 vCPU-minutes."]}}